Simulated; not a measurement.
{"compound": "Co(C17H23)2", "formula": "C34H46Co", "g_per_mol": 513.7, "ligands_with_charges_guessed_from_their_bond_lengths": {"C17H23": "CC(C)(C)c1c[c-](C(C)(C)C)c2ccccc12, bound by 5 C"}, "crystal": "The start is a measured structure (at 100 K, Maekawa et al., 2012, doi:10.1039/c2dt31136d; COD 7030243). As it's used here, it's in P2_1/c and is made of molecules, with 4 C34H46Co in a primitive cell.", "method": "Plane-wave PAW DFT in VASP 6.6.1, at 520 eV, without spin–orbit coupling. rev-vdW-DF2 relaxed the crystal, with its cell and in its starting symmetry unless a mode at Γ proved clearly unstable, and the free molecule. r²SCAN-D4, r²SCAN+rVV10 and, in all but the dearest crystals, PBE0-D4 are single points on those structures. The compound is taken to stay this crystal and to evaporate whole: melting, other crystal forms, the loss of a ligand and decomposition weren't calculated, so a value doesn't show that it can be sublimed. Each molecule is in a cube that keeps it over 9 Å from its images, with a dipole correction. The crystal's k-mesh is 2×1×1 for its energies, in a primitive cell of 9.6×17.7×18.1 Å, and repeats over at least 10.5 Å for its relaxation. PBE0's exact exchange is cut off at 7 Å in both phases. No larger or smaller molecule was tried in the vapour. Its vibrations weren't calculated, so it has no vapour pressure, and the crystal's stability is untested.", "known_errors": ["In a check against measurements, rev-vdW-DF2 met our marks for enthalpies and temperatures, but missed our mark for changes between like compounds. They're mostly halides, carbonyls, cyclopentadienyls and β-diketonates, with no amide or alkoxide. Some vibrations, single points and gases' shapes were redone after its first scores.", "On 69 measured crystals the enthalpy's mean error was 13% in rev-vdW-DF2, 13% in r²SCAN-D4, 19% in r²SCAN+rVV10 and 11% in PBE0-D4, with biases of +8%, +3%, +17% and +3%. Part of that is the measurements', as two of one compound differ by 13% on average, in the 39 that have several. In rev-vdW-DF2 the change between 92 like pairs was off by 14 kJ/mol (81% of its mean size), with the right sign in 40 of the 53 changes of 10 kJ/mol or more.", "On 29, the kelvins at which a measured pressure is reached were off by 8%, 12%, 8% and 12%, in that order of methods, and the pressures by a mean 1.0, 1.6, 1.0 and 1.7 powers of ten. For the 16 metal-organics, hypothetical packings included, log10 of the calculated pressure over the measured one averaged +1.2, +1.9, +0.1 and +2.4, and 9 M(acac)3's entropies of sublimation were 12 to 20% too high, which r²SCAN+rVV10's high enthalpies offset.", "Hypothetical packings were off by 24% in 25 enthalpies and 15% in 6 temperatures, in rev-vdW-DF2. The worst temperature, ZrBr4's, was off by -44%.", "A second DFT program, our DFT code, repeated 44 early crystals' static energies on the same structures. It differed by a mean 1.5% in r²SCAN+rVV10, but was always lower in rev-vdW-DF2: by 4 to 7% for compounds with carbon, and by up to 18% for halides.", "In small crystals, 680 eV (six tested) or finer grids (five) moved the static energies by 0.6% at most. Another 3 Å on the least vacuum and the mesh's least repeat (eleven) moved them by up to 0.3%, or 2% in SbI3. A larger cell for the vibrations moved six crystals' entropies by up to 1.6%, and their lowest optical modes by up to 7%, but in 39 whose first cell had forces of over 0.04 eV/Å it moved the entropy by up to 6%, and in 17 of those a low mode by 10 to 58%. ", "For a random 30 early molecules of over 35 atoms, a longer search of the gas's shapes, from another seed, gained at most 0.6 kJ/mol (0.3% of the static energy). "], "spin": {"net_unpaired_electrons": "1", "about": "The lowest that was found in r²SCAN, for the molecule in its starting shape. It's held in both phases, with the crystal's molecules parallel.", "others_in_kJ_per_mol_above_it": {"3": 41, "5": 357}}, "sublimation": [{"change": "Co(C17H23)2, crystal → Co(C17H23)2, gas", "static_energy_kJ_per_mol": {"rev-vdW-DF2": 155.5, "r²SCAN-D4": 138.0, "r²SCAN+rVV10": 163.5, "PBE0-D4": 131.6, "range": "31.9 kJ/mol, 22% of their mean size"}, "enthalpy_at_298_K_kJ_per_mol_guessed_as_2RT_less": {"rev-vdW-DF2": 150.6, "r²SCAN-D4": 133.0, "r²SCAN+rVV10": 158.5, "PBE0-D4": 126.6, "range": "31.9 kJ/mol, 22% of their mean size"}}], "parts_of_the_first_static_energy_kJ_per_mol": {"parting_the_rigid_molecules_in_rev-vdW-DF2": 161.3, "their_relaxing_in_the_gas_in_rev-vdW-DF2": -5.8, "the_D4_term_of_r²SCAN-D4": 102.4, "the_D4_term_of_PBE0-D4": 158.6}, "in_rev-vdW-DF2": {"mean_bonds_Å": {"measured": {"Co–C": 2.177}, "relaxed_crystal": {"Co–C": 2.16}, "gas": {"Co–C": 2.146}}, "crystal": {"density_g_per_cm3": 1.248, "short_contacts_between_molecules_Å": {"C···H": 2.58, "H···H": 2.2, "C···C": 3.57}, "space_group": "P2_1/c", "hall_symbol": "-P 2ybc", "cell_Å_and_degrees": [18.059, 9.617, 17.729, 90.0, 117.408, 90.0], "fractional_sites": "Co 0.2382 0.3449 0.0237; C 0.0480 0.6269 0.9466; C 0.1152 0.7186 0.9604; C 0.1335 0.1061 0.1605; C 0.1640 0.9973 0.1299; C 0.0523 0.4877 0.9318; C 0.1864 0.6711 0.9593; C 0.1644 0.2411 0.1669; C 0.2269 0.0204 0.1065; C 0.0430 0.1439 0.9288; C 0.0123 0.2106 0.7804; C 0.1296 0.0472 0.8644; C 0.2898 0.6320 0.8447; C 0.3639 0.4063 0.8789; C 0.3918 0.5797 0.9954; C 0.1903 0.5838 0.1703; C 0.3199 0.4896 0.2925; C 0.3295 0.6388 0.1807; C 0.3651 0.0258 0.0187; C 0.4703 0.2054 0.1022; C 0.4336 0.0211 0.1784; C 0.0825 0.1765 0.8702; C 0.3243 0.5161 0.9124; C 0.2783 0.5257 0.1968; C 0.3983 0.1166 0.0991; C 0.2196 0.3158 0.9003; C 0.3447 0.3485 0.1342; C 0.1240 0.4336 0.9276; C 0.1930 0.5278 0.9413; C 0.2286 0.2673 0.1449; C 0.2609 0.1547 0.1150; C 0.1412 0.3002 0.9023; C 0.2519 0.4541 0.9227; C 0.2777 0.3921 0.1507; C 0.3316 0.2077 0.1043; H 0.9920 0.6690 0.9472; H 0.1094 0.8287 0.9720; H 0.0859 0.0852 0.1808; H 0.1386 0.8927 0.1247; H 0.9995 0.4205 0.9201; H 0.2362 0.7441 0.9684; H 0.1397 0.3234 0.1912; H 0.2503 0.9333 0.0842; H 0.0892 0.1500 0.9960; H 0.0164 0.0383 0.9165; H 0.9917 0.2160 0.9182; H 0.9770 0.3033 0.7816; H 0.9681 0.1227 0.7552; H 0.0376 0.2301 0.7354; H 0.1574 0.0639 0.8213; H 0.1799 0.0190 0.9274; H 0.0865 0.9583 0.8398; H 0.2407 0.5909 0.7845; H 0.3407 0.6727 0.8330; H 0.2635 0.7194 0.8647; H 0.3878 0.3160 0.9218; H 0.4167 0.4526 0.8728; H 0.3184 0.3684 0.8157; H 0.3656 0.6575 0.0220; H 0.4397 0.6317 0.9832; H 0.4228 0.4995 0.0441; H 0.1550 0.5936 0.1009; H 0.1953 0.6875 0.1988; H 0.1541 0.5186 0.1923; H 0.2841 0.4082 0.3051; H 0.3227 0.5818 0.3306; H 0.3838 0.4501 0.3141; H 0.3950 0.6078 0.2035; H 0.3290 0.7350 0.2142; H 0.3024 0.6623 0.1124; H 0.3443 0.0905 0.9614; H 0.3123 0.9603 0.0114; H 0.4151 0.9563 0.0216; H 0.4478 0.2817 0.0501; H 0.5029 0.2619 0.1629; H 0.5165 0.1383 0.0956; H 0.4572 0.0838 0.2371; H 0.4856 0.9583 0.1804; H 0.3861 0.9495 0.1783; H 0.2490 0.2343 0.8810; H 0.3976 0.4127 0.1432"}, "gas": {"Co(C17H23)2": {"search": "The learned potential OrbMol-v2 relaxed 32 shaken starts, with any groups turned, and no other isomer tried. DFT relaxed the shape that it has in the crystal's start, and the potential's lowest. They ended within 0.3 kJ/mol.", "ligand_atoms_at_bonding_distance": "Co has 10 C", "dipole_D_in_r²SCAN": 0.97, "structure_Å": "Co 0.005 -0.098 -0.020; C 2.459 2.449 -1.947; C 3.185 1.240 -2.165; C -0.749 3.150 2.564; C -2.019 2.551 2.601; C 1.110 2.433 -1.685; C 2.567 0.017 -2.096; C 0.384 2.410 2.229; C -2.185 1.207 2.278; C -2.403 2.048 -3.228; C -3.467 1.119 -1.162; C -2.006 3.130 -0.997; C 1.084 -2.530 -3.815; C -0.785 -3.399 -2.428; C 1.517 -3.294 -1.457; C 3.451 -1.132 1.192; C 3.381 1.357 1.405; C 2.948 -0.088 3.412; C -3.208 -1.896 0.998; C -1.365 -3.471 1.577; C -2.346 -2.033 3.356; C -2.199 1.784 -1.719; C 0.513 -2.578 -2.378; C 2.740 0.042 1.884; C -1.949 -2.078 1.861; C -1.063 -0.575 -1.739; C 0.506 -1.245 1.578; C 0.403 1.191 -1.673; C 1.157 -0.055 -1.862; C 0.256 1.035 1.947; C -1.056 0.430 1.947; C -0.998 0.858 -1.594; C 0.229 -1.151 -1.933; C 1.236 -0.017 1.652; C -0.900 -0.994 1.641; H 2.990 3.403 -1.982; H 4.256 1.294 -2.374; H -0.645 4.208 2.811; H -2.889 3.149 2.882; H 0.582 3.370 -1.519; H 3.143 -0.892 -2.274; H 1.356 2.899 2.205; H -3.180 0.763 2.315; H -1.505 2.509 -3.671; H -3.255 2.731 -3.386; H -2.607 1.110 -3.769; H -3.694 0.167 -1.667; H -4.330 1.787 -1.312; H -3.363 0.929 -0.085; H -1.605 2.994 0.016; H -1.336 3.799 -1.556; H -2.976 3.647 -0.914; H 0.381 -2.020 -4.493; H 1.248 -3.553 -4.192; H 2.042 -1.993 -3.860; H -1.287 -3.433 -1.450; H -0.559 -4.435 -2.727; H -1.492 -2.984 -3.163; H 2.465 -2.745 -1.372; H 1.742 -4.299 -1.850; H 1.106 -3.406 -0.443; H 3.085 -2.107 1.548; H 4.530 -1.086 1.408; H 3.315 -1.083 0.103; H 3.021 1.642 0.408; H 4.475 1.238 1.355; H 3.181 2.184 2.100; H 2.566 -1.053 3.782; H 2.427 0.718 3.951; H 4.023 -0.026 3.652; H -3.676 -0.913 1.143; H -3.952 -2.666 1.260; H -2.970 -2.001 -0.070; H -0.965 -3.539 0.555; H -0.557 -3.722 2.282; H -2.152 -4.233 1.685; H -1.457 -2.156 3.995; H -3.049 -2.851 3.582; H -2.826 -1.082 3.626; H -1.991 -1.139 -1.760; H 0.958 -2.228 1.485"}}}, "run_times": ["r²SCAN single point on a molecule, to choose its spin, in VASP, 3 runs (81 atoms): 122 to 203 s each on 32 vCPUs (AMD EPYC).", "rev-vdW-DF2 relaxation of a crystal and its cell in VASP (324 atoms): 9,033 s on 32 vCPUs (AMD EPYC).", "single points on a crystal, up to r²SCAN+rVV10, in VASP (324 atoms): 3,260 s on 32 vCPUs (AMD EPYC).", "single points on a crystal, up to PBE0, in VASP (324 atoms): 29,658 s on 32 vCPUs (AMD EPYC).", "rev-vdW-DF2 single point on a molecule in its crystal's shape, in VASP (81 atoms): 290 s on 32 vCPUs (Intel Xeon).", "a search of a molecule's shapes, with the learned potential OrbMol-v2 (81 atoms): 652 s on 8 vCPUs (AMD EPYC).", "rev-vdW-DF2 relaxation of a molecule in VASP, 2 runs (81 atoms): 1,689 to 1,975 s each on 32 vCPUs (AMD EPYC).", "single points on a molecule, up to r²SCAN+rVV10, in VASP (81 atoms): 1,349 s on 32 vCPUs (AMD EPYC).", "single points on a molecule, up to PBE0, in VASP (81 atoms): 3,795 s on 32 vCPUs (AMD EPYC)."]}